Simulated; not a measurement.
{"formula": "Al7BN8", "space_group": "Cm", "property": "a dopant's or impurity's charge states, levels and formation energy", "of": {"defect": "W on Al's site", "site": ["Al", "4b", 0.3422, 0.2447, 0.1726]}, "series": ["Guests on Al's site in Al7BN8 (Cm)", "W on Al's site in different crystals"], "results": {"r²SCAN": {"method": {"name": "r²SCAN supercell at one k-point, searched from several starting structures in PBEsol, corrected for its size, and set against HSE06's band edges, with the energies of the states that are stable or nearly so from a larger supercell of 240 atoms", "program": "VASP 6.6.1 for the supercells and the alignment of the band edges, and our DFT code for the host's permittivities, gap in HSE06 and competing phases, with our own scripts for the search, the relaxations and the size correction", "known_error": "As it's run here, against 33 measured levels of 4d and 5d metals on a site (21 in Si or Ge), this method was 0.18 eV off on average, or 14% of the gap (35% at worst), and mostly too high, where guessing mid-gap is 26% off. Any that it didn't find in the gap (5) count as at its edge. That passed our mark. The tests of the method as it's run here weren't blind: the calculation, and our rules for which values count, were refined after results on those cases had been seen, though nothing was fitted to them. Formation energies were checked only for 8 interstitial 3d metals in Si, and were 0.43 eV (16%) from measured ones on average, and mostly too low.", "formation_energies": "They are VASP's, all lowered by 0.23 eV, which is our DFT code's difference from it on single points at a charge of +2, each with its own elements. That is because VASP's PAW files here are lighter. At a charge of −1 the shifted energy still lies about 0.11 eV below our DFT code's."}, "values": {"host_band_gap_in_HSE06_eV": 5.08, "stable_charges": [3, 2, 1, 0, -1, -2], "transition_levels": [{"charges": "+3/+2", "above_valence_band_eV": 2.26, "below_conduction_band_eV": 2.83}, {"charges": "+2/+1", "above_valence_band_eV": 2.7, "below_conduction_band_eV": 2.39}, {"charges": "+1/0", "above_valence_band_eV": 3.53, "below_conduction_band_eV": 1.56}, {"charges": "0/-1", "above_valence_band_eV": 3.9, "below_conduction_band_eV": 1.19}, {"charges": "-1/-2", "above_valence_band_eV": 4.68, "below_conduction_band_eV": 0.4}], "formation_energy_with_fermi_level_at_valence_band_top_eV": {"+3": -4.92, "+2": -2.67, "+1": 0.03, "0": 3.56, "-1": 7.46, "-2": 12.14, "-3": 17.54}, "formation_energy_with_fermi_level_in_mid_gap_eV": 2.42, "growth_for_these_energies": {"favours_the_defect": "most", "chemical_potentials_from_elements_at_0_K_eV": {"W": 0.0, "Al": -2.23}, "in_equilibrium_with": ["the phases into which the crystal would decompose, in its place", "N₂ gas at 1000 K and 1 bar", "elemental W", "solid AlN from the Materials Project"]}, "unpaired_electrons": {"+3": 0, "+2": 1, "+1": 2, "0": null, "-1": 2, "-2": null}}, "bader_charges": {"method": "Bader's partition of r²SCAN's density in our DFT code, on VASP's structures and spins, in units of e. They are usually much smaller than formal charges.", "by_the_cell's_charge": {"+3": {"guest": 2.54, "atom_that_it_replaces": 2.5, "nearest_neighbours": [{"element": "N", "count": 4, "mean_charge": -1.92, "in_the_perfect_crystal": -2.45}]}, "+2": {"guest": 2.25, "atom_that_it_replaces": 2.5, "nearest_neighbours": [{"element": "N", "count": 4, "mean_charge": -2.04, "in_the_perfect_crystal": -2.45}]}, "+1": {"guest": 1.92, "atom_that_it_replaces": 2.5, "nearest_neighbours": [{"element": "N", "count": 4, "mean_charge": -2.14, "in_the_perfect_crystal": -2.45}]}, "0": {"guest": 1.53, "atom_that_it_replaces": 2.5, "nearest_neighbours": [{"element": "N", "count": 4, "mean_charge": -2.21, "in_the_perfect_crystal": -2.45}]}, "−1": {"guest": 1.04, "atom_that_it_replaces": 2.5, "nearest_neighbours": [{"element": "N", "count": 4, "mean_charge": -2.27, "in_the_perfect_crystal": -2.45}]}, "−2": {"guest": 0.53, "atom_that_it_replaces": 2.5, "nearest_neighbours": [{"element": "N", "count": 4, "mean_charge": -2.32, "in_the_perfect_crystal": -2.45}]}}}, "second_code": {"method": "Our DFT code repeated the stable states in r²SCAN as single points on VASP's structures and spins, with its own PAW files and its own energies of the elements. It then searched each for a lower electronic state, with the spin free and the atoms held. The structures, the band edges, any change in a larger supercell and any hydrogen-like estimate are taken from the first calculation, so those aren't checked.", "levels_above_valence_band": {"(+3/+2)": {"VASP_eV": 2.26, "dft_eV": 2.34, "difference_as_percent_of_the_gap": 1.6}, "(+2/+1)": {"VASP_eV": 2.7, "dft_eV": 2.77, "difference_as_percent_of_the_gap": 1.4}, "(+1/0)": {"VASP_eV": 3.53, "dft_eV": 3.56, "difference_as_percent_of_the_gap": 0.7}, "(0/−1)": {"VASP_eV": 3.9, "dft_eV": 3.91, "difference_as_percent_of_the_gap": 0.2}, "(−1/−2)": {"VASP_eV": 4.68, "dft_eV": 4.68, "difference_as_percent_of_the_gap": -0.1}}, "formation_energy_from_the_elements_in_mid_gap": {"VASP_eV": 4.88, "dft_eV": 4.65, "difference_as_percent": -4.8}, "search_by_charge": {"+3": "It found no state more than 0.05 eV lower.", "+2": "It found no state more than 0.05 eV lower.", "+1": "It found no state more than 0.05 eV lower.", "0": "It found no state more than 0.05 eV lower.", "−1": "It found no state more than 0.05 eV lower.", "−2": "It found no state more than 0.05 eV lower."}}, "g0w0": {"method": "Our DFT code ran G₀W₀ from r²SCAN, without spin–orbit coupling, on the host's own cell, with a k-mesh of 3×3×3, and on the defect's closed shells, with the supercell's 96 sites and one k-point. A closed shell's quasiparticle gives the level with the atoms held, and our own code corrects that for the cell's size, taking its charge as a point. VASP's energy of the relaxation that follows is added where an electron leaves, and subtracted where one arrives. A level that takes several electrons at once is the mean of its steps. These levels weren't converged in the cell's size or checked against measurements, and a d or f level can depend strongly on the functional from which G₀W₀ starts.", "host's_gap_eV": 5.84, "levels": {"(+3/+2)": {"r²SCAN's_level_as_percent_of_HSE06's_gap": 44, "G₀W₀'s_level_above_its_valence_band_eV": 2.45, "as_percent_of_its_gap": 42, "steps": [{"from_charge": 3, "to_charge": 2, "G₀W₀'s_level_with_the_atoms_held_eV": 3.26, "r²SCAN's_relaxation_energy_eV": 0.85, "change_in_a_larger_supercell_eV": 0.03}]}}}}, "HSE06": {"method": {"name": "HSE06 supercell at one k-point, with the atoms relaxed from where r²SCAN left them after a search in PBEsol, and corrected for its size, with r²SCAN's changes of energy in a larger supercell of 240 atoms", "program": "Our DFT code, after the semilocal runs in VASP 6.6.1, with our own scripts for the search, the relaxations and the size correction", "known_error": "As it's run here, against 33 measured levels of 4d and 5d metals on a site (21 in Si or Ge), this method was 0.12 eV off on average, or 10% of the gap (32% at worst), and mostly too high, where guessing mid-gap is 26% off. Any that it didn't find in the gap (6) count as at its edge. That passed our mark. The tests of the method as it's run here weren't blind: the calculation, and our rules for which values count, were refined after results on those cases had been seen, though nothing was fitted to them."}, "values": {"host_band_gap_eV": 5.04, "stable_charges": [3, 2, 1, 0, -1, -2], "transition_levels": [{"charges": "+3/+2", "above_valence_band_eV": 2.12, "below_conduction_band_eV": 2.93}, {"charges": "+2/+1", "above_valence_band_eV": 2.64, "below_conduction_band_eV": 2.41}, {"charges": "+1/0", "above_valence_band_eV": 3.43, "below_conduction_band_eV": 1.62}, {"charges": "0/-1", "above_valence_band_eV": 3.78, "below_conduction_band_eV": 1.26}, {"charges": "-1/-2", "above_valence_band_eV": 4.54, "below_conduction_band_eV": 0.5}], "capture_of_a_carrier": {"charge_before": 1, "captures": "hole", "zero_phonon_line_eV": 2.64, "relaxation_energy_eV": 1.09, "mean_phonon_energy_meV": 75, "huang_rhys_factor": 14.5, "classical_barrier_to_nonradiative_capture_eV": 0.55, "emission_peak_if_radiative_eV": 1.55, "emission_width_at_300_K_eV": 0.71}}}, "DD-RSH-CAM": {"method": {"name": "DD-RSH-CAM supercell at one k-point, with the atoms relaxed from where r²SCAN left them after a search in PBEsol, and corrected for its size, with r²SCAN's changes of energy in a larger supercell of 240 atoms", "program": "Our DFT code, after the semilocal runs in VASP 6.6.1, with our own scripts for the search, the relaxations and the size correction", "known_error": "As it's run here, against 31 measured levels of 4d and 5d metals on a site (21 in Si or Ge), this method was 0.17 eV off on average, or 13% of the gap (32% at worst), and mostly too high, where guessing mid-gap is 25% off. Any that it didn't find in the gap (6) count as at its edge. That passed our mark. It gave no value for 2 more. The tests of the method as it's run here weren't blind: the calculation, and our rules for which values count, were refined after results on those cases had been seen, though nothing was fitted to them."}, "values": {"host_band_gap_eV": 5.89, "stable_charges": [3, 2, 1, 0, -1, -2], "transition_levels": [{"charges": "+3/+2", "above_valence_band_eV": 2.63, "below_conduction_band_eV": 3.26}, {"charges": "+2/+1", "above_valence_band_eV": 3.19, "below_conduction_band_eV": 2.7}, {"charges": "+1/0", "above_valence_band_eV": 4.06, "below_conduction_band_eV": 1.83}, {"charges": "0/-1", "above_valence_band_eV": 4.36, "below_conduction_band_eV": 1.53}, {"charges": "-1/-2", "above_valence_band_eV": 5.02, "below_conduction_band_eV": 0.87}], "capture_of_a_carrier": {"charge_before": 1, "captures": "hole", "zero_phonon_line_eV": 3.19, "relaxation_energy_eV": 1.26, "mean_phonon_energy_meV": 72, "huang_rhys_factor": 17.5, "classical_barrier_to_nonradiative_capture_eV": 0.74, "emission_peak_if_radiative_eV": 1.93, "emission_width_at_300_K_eV": 0.75}}}}, "formation_energy_from_the_elements_in_mid_gap": {"about": "The guest comes from its element at 0 K, and any atom that it replaces returns to its own, so no compound limits their chemical potentials. The Fermi level is in the middle of HSE06's gap, and each method has its own lowest charge there. The elements have r²SCAN's structures and magnetic orders in each method, but for weak moments and moves worth under 0.05 eV, and any change that r²SCAN found in a larger supercell is added in each. Unless it's noted otherwise, the r²SCAN and rev-vdW-DF2 values are VASP's, shifted by our DFT code's difference from it on single points in r²SCAN. The HSE06 value comes from the same code and supercells as its levels, with no dispersion forces. The rev-vdW-DF2 value comes from single points in VASP on r²SCAN's structures and spins, at each charge within 0.5 eV of the lowest in r²SCAN. HSE06's and rev-vdW-DF2's formation energies haven't been checked against measurements. HSE06's value rests on elemental W, and a hybrid is poorly suited to a metal with partly filled d bands. The shift of VASP's values is 0.23 eV downwards.", "r²SCAN": {"program": "VASP, shifted towards our DFT code", "charge": 2, "energy_eV": 4.65}, "HSE06": {"program": "our DFT code", "charge": 2, "energy_eV": 4.77, "by_charge_with_fermi_level_at_valence_band_top_eV": {"+3": -2.4, "+2": -0.28, "+1": 2.36, "0": 5.79, "−1": 9.57, "−2": 14.11}}, "rev-vdW-DF2": {"program": "VASP, shifted towards our DFT code", "charge": 2, "energy_eV": 4.88}, "agreement": {"on_the_sign": "they agree", "spread_eV": 0.23, "spread_as_percent_of_the_mean_size": 5}}, "explaining_quantities": {"about": "These are for the first supercell, and the charges that came out stable, except those whose energy is only an estimate. Each functional relaxes from the last one's structure, and stops once it's predicted to gain under 8 meV more (16 in r²SCAN, after its first step), so distances may be a few hundredths of an Å off its own minimum, or still the last one's. One k-point can split bonds that should be equal, by as much as 6% for a soft centre in a narrow gap, and so a splitting of that size doesn't show a real distortion. A guest's move off its site may be false too. Orbitals are Kohn–Sham ones at the supercell's one k-point, which misses the band edges, and count from that functional's own valence-band top with no correction for the cell's charge, so they aren't transition levels. The nearest atoms needn't all be bonded.", "host_band_edges_on_r²SCAN's_structure_with_the_mean_potentials_aligned": {"r²SCAN": {"valence_band_top_eV": 0.0, "conduction_band_bottom_eV": 4.35}, "HSE06": {"valence_band_top_eV": -0.65, "conduction_band_bottom_eV": 4.43}}, "host_static_permittivity_in_r²SCAN_principal_values": [8.9, 9.5, 9.6], "r²SCAN": {"moments_and_shares": "within VASP's atomic spheres", "nearest_atoms_of_the_replaced_atom_Å": {"N": [1.85, 1.88, 1.93, 1.93]}, "by_charge": {"+3": {"nearest_atoms_Å": {"N": [1.81, 1.81, 1.91, 1.91]}, "guest_off_its_site_Å": 0.13, "largest_move_of_a_host_atom_Å": 0.46, "the_cell's_moment_μB": 0, "highest_filled_orbital": {"eV": -0.31, "percent_on_the_guest": 0}, "lowest_empty_orbital": {"eV": 2.71, "percent_on_the_guest": 73}}, "+2": {"nearest_atoms_Å": {"N": [1.82, 1.92, 2.0, 2.01]}, "guest_off_its_site_Å": 0.16, "largest_move_of_a_host_atom_Å": 0.5, "the_cell's_moment_μB": 1, "moment_on_the_guest_μB": 0.76, "highest_filled_orbital": {"eV": 1.95, "percent_on_the_guest": 72}, "lowest_empty_orbital": {"eV": 2.76, "percent_on_the_guest": 74}}, "+1": {"nearest_atoms_Å": {"N": [1.94, 2.03, 2.04, 2.05]}, "guest_off_its_site_Å": 0.19, "largest_move_of_a_host_atom_Å": 0.16, "the_cell's_moment_μB": 2, "moment_on_the_guest_μB": 1.51, "highest_filled_orbital": {"eV": 2.06, "percent_on_the_guest": 74}, "lowest_empty_orbital": {"eV": 3.4, "percent_on_the_guest": 75}}, "0": {"is_settled": false, "nearest_atoms_Å": {"N": [1.99, 2.05, 2.07, 2.08]}, "guest_off_its_site_Å": 0.21, "largest_move_of_a_host_atom_Å": 0.23, "the_cell's_moment_μB": 1, "moment_on_the_guest_μB": 1.02, "highest_filled_orbital": {"eV": 2.59, "percent_on_the_guest": 60}, "lowest_empty_orbital": {"eV": 3.76, "percent_on_the_guest": 60}}, "-1": {"nearest_atoms_Å": {"N": [2.05, 2.07, 2.1, 2.14]}, "guest_off_its_site_Å": 0.31, "largest_move_of_a_host_atom_Å": 0.29, "the_cell's_moment_μB": 2, "moment_on_the_guest_μB": 1.36, "highest_filled_orbital": {"eV": 2.6, "percent_on_the_guest": 68}, "lowest_empty_orbital": {"eV": 3.81, "percent_on_the_guest": 76}}, "-2": {"is_settled": false, "nearest_atoms_Å": {"N": [2.12, 2.14, 2.16, 2.17]}, "guest_off_its_site_Å": 0.34, "largest_move_of_a_host_atom_Å": 0.38, "the_cell's_moment_μB": 3, "moment_on_the_guest_μB": 2.14, "highest_filled_orbital": {"eV": 3.27, "percent_on_the_guest": 76}, "lowest_empty_orbital": {"eV": 4.4, "percent_on_the_guest": 67}}}}, "HSE06": {"moments_and_shares": "Hirshfeld's and Voronoi's, in our DFT code", "nearest_atoms_of_the_replaced_atom_Å": {"N": [1.85, 1.88, 1.93, 1.93]}, "by_charge": {"+3": {"nearest_atoms_Å": {"N": [1.81, 1.81, 1.9, 1.9]}, "guest_off_its_site_Å": 0.13, "largest_move_of_a_host_atom_Å": 0.47, "the_cell's_moment_μB": 0, "highest_filled_orbital": {"eV": -0.33, "percent_on_the_guest": 0}, "lowest_empty_orbital": {"eV": 3.71, "percent_on_the_guest": 50}}, "+2": {"nearest_atoms_Å": {"N": [1.81, 1.91, 1.98, 1.99]}, "guest_off_its_site_Å": 0.16, "largest_move_of_a_host_atom_Å": 0.53, "the_cell's_moment_μB": 1, "moment_on_the_guest_μB": 0.68, "highest_filled_orbital": {"eV": 2.0, "percent_on_the_guest": 51}, "lowest_empty_orbital": {"eV": 3.85, "percent_on_the_guest": 50}}, "+1": {"nearest_atoms_Å": {"N": [1.92, 2.0, 2.02, 2.05]}, "guest_off_its_site_Å": 0.21, "largest_move_of_a_host_atom_Å": 0.14, "the_cell's_moment_μB": 2, "moment_on_the_guest_μB": 1.37, "highest_filled_orbital": {"eV": 2.13, "percent_on_the_guest": 54}, "lowest_empty_orbital": {"eV": 4.33, "percent_on_the_guest": 43}}, "0": {"nearest_atoms_Å": {"N": [1.97, 2.03, 2.06, 2.07]}, "guest_off_its_site_Å": 0.22, "largest_move_of_a_host_atom_Å": 0.22, "the_cell's_moment_μB": 1, "moment_on_the_guest_μB": 0.87, "highest_filled_orbital": {"eV": 2.83, "percent_on_the_guest": 38}, "lowest_empty_orbital": {"eV": 4.56, "percent_on_the_guest": 31}}, "-1": {"nearest_atoms_Å": {"N": [2.03, 2.05, 2.09, 2.12]}, "guest_off_its_site_Å": 0.31, "largest_move_of_a_host_atom_Å": 0.28, "the_cell's_moment_μB": 2, "moment_on_the_guest_μB": 1.28, "highest_filled_orbital": {"eV": 2.79, "percent_on_the_guest": 32}, "lowest_empty_orbital": {"eV": 4.8, "percent_on_the_guest": 50}}, "-2": {"nearest_atoms_Å": {"N": [2.1, 2.12, 2.14, 2.16]}, "guest_off_its_site_Å": 0.35, "largest_move_of_a_host_atom_Å": 0.36, "the_cell's_moment_μB": 3, "moment_on_the_guest_μB": 1.99, "highest_filled_orbital": {"eV": 3.36, "percent_on_the_guest": 56}, "lowest_empty_orbital": {"eV": 5.24, "percent_on_the_guest": 36}}}}, "DD-RSH-CAM": {"moments_and_shares": "Hirshfeld's and Voronoi's, in our DFT code", "nearest_atoms_of_the_replaced_atom_Å": {"N": [1.85, 1.88, 1.93, 1.93]}, "by_charge": {"+3": {"nearest_atoms_Å": {"N": [1.8, 1.81, 1.89, 1.9]}, "guest_off_its_site_Å": 0.14, "largest_move_of_a_host_atom_Å": 0.49, "the_cell's_moment_μB": 0, "highest_filled_orbital": {"eV": -0.34, "percent_on_the_guest": 0}, "lowest_empty_orbital": {"eV": 4.71, "percent_on_the_guest": 50}}, "+2": {"nearest_atoms_Å": {"N": [1.8, 1.9, 1.98, 1.98]}, "guest_off_its_site_Å": 0.16, "largest_move_of_a_host_atom_Å": 0.57, "the_cell's_moment_μB": 1, "moment_on_the_guest_μB": 0.71, "highest_filled_orbital": {"eV": 1.92, "percent_on_the_guest": 51}, "lowest_empty_orbital": {"eV": 4.84, "percent_on_the_guest": 50}}, "+1": {"nearest_atoms_Å": {"N": [1.92, 2.0, 2.02, 2.05]}, "guest_off_its_site_Å": 0.2, "largest_move_of_a_host_atom_Å": 0.14, "the_cell's_moment_μB": 2, "moment_on_the_guest_μB": 1.42, "highest_filled_orbital": {"eV": 2.01, "percent_on_the_guest": 53}, "lowest_empty_orbital": {"eV": 5.38, "percent_on_the_guest": 40}}, "0": {"nearest_atoms_Å": {"N": [1.98, 2.03, 2.07, 2.07]}, "guest_off_its_site_Å": 0.21, "largest_move_of_a_host_atom_Å": 0.22, "the_cell's_moment_μB": 1, "moment_on_the_guest_μB": 0.94, "highest_filled_orbital": {"eV": 3.05, "percent_on_the_guest": 38}, "lowest_empty_orbital": {"eV": 5.54, "percent_on_the_guest": 30}}, "-1": {"nearest_atoms_Å": {"N": [2.03, 2.06, 2.09, 2.12]}, "guest_off_its_site_Å": 0.3, "largest_move_of_a_host_atom_Å": 0.28, "the_cell's_moment_μB": 2, "moment_on_the_guest_μB": 1.35, "highest_filled_orbital": {"eV": 3.04, "percent_on_the_guest": 32}, "lowest_empty_orbital": {"eV": 5.79, "percent_on_the_guest": 49}}, "-2": {"nearest_atoms_Å": {"N": [2.11, 2.13, 2.15, 2.17]}, "guest_off_its_site_Å": 0.34, "largest_move_of_a_host_atom_Å": 0.37, "the_cell's_moment_μB": 3, "moment_on_the_guest_μB": 2.09, "highest_filled_orbital": {"eV": 3.27, "percent_on_the_guest": 56}, "lowest_empty_orbital": {"eV": 6.25, "percent_on_the_guest": 34}}}}}, "structure": {"host": {"relaxed_in": "r²SCAN", "relaxed_by": "our DFT code", "cell": {"a": 9.766, "b": 6.092, "c": 7.183, "beta": 132.7}, "sites": [["Al", "2a", 0, 0, 0], ["Al", "2a", 0.0951, 0, 0.6771], ["Al", "2a", 0.5158, 0, 0.004], ["Al", "4b", 0.2637, 0.2519, 0.5113], ["Al", "4b", 0.3422, 0.2447, 0.1726], ["B", "2a", 0.5887, 0, 0.6741], ["N", "2a", 0.3234, 0, 0.0039], ["N", "2a", 0.4203, 0, 0.671], ["N", "2a", 0.7938, 0, 0.9766], ["N", "2a", 0.9055, 0, 0.6749], ["N", "4b", 0.0727, 0.2707, 0.5221], ["N", "4b", 0.1504, 0.2458, 0.1743]], "starting_structure": "an ordered model of a disordered alloy, made by putting other elements into a structure from the Materials Project or the Crystallography Open Database and relaxing it with the learned potential PET-OMat"}, "defect_in_r²SCAN": {"supercell_vectors_Å": [[9.766, 0.0, 0.005], [4.883, -9.137, 0.003], [-0.018, 0.0, -10.558]], "the_16_nearest_atoms_from_the_guest_by_charge_Å": {"+3": [["N", 0.48, 1.54, -0.82], ["N", 0.59, 0.11, 1.71], ["N", 0.58, -1.56, -0.93], ["N", -1.91, -0.05, -0.02], ["N", 2.93, -0.02, -0.04], ["Al", 2.39, 1.52, -0.92], ["Al", -2.45, 1.55, -0.99], ["Al", 2.51, 0.0, 1.76], ["Al", -0.09, 1.62, 2.65], ["Al", -2.52, -0.05, 1.83], ["Al", -0.11, -3.11, -0.01], ["Al", -0.12, -1.56, -2.72], ["Al", 2.54, -1.57, -0.95], ["Al", -0.1, 3.14, 0.05], ["Al", -2.63, -1.61, -0.98], ["B", -0.27, -1.96, 2.81]], "+2": [["N", 0.55, 0.32, 1.7], ["N", 0.52, -1.59, -0.95], ["N", 0.37, 1.61, -1.12], ["N", -2.0, -0.02, 0.02], ["N", 2.82, 0.03, -0.03], ["Al", 2.3, 1.57, -0.95], ["Al", 2.42, 0.07, 1.78], ["Al", 2.46, -1.55, -0.93], ["Al", -0.18, -3.07, 0.02], ["Al", -2.52, 1.55, -0.91], ["Al", -0.17, -1.54, -2.69], ["B", -0.21, 1.56, -2.71], ["Al", -2.56, 0.0, 1.84], ["Al", -0.16, 3.15, 0.02], ["Al", -0.16, 1.71, 2.7], ["Al", -2.68, -1.55, -0.92]], "+1": [["N", 0.51, -1.61, -0.97], ["N", 0.38, -0.12, 1.99], ["N", 0.3, 1.67, -1.13], ["N", -2.05, 0.01, -0.01], ["N", 2.7, 0.05, 0.0], ["Al", 2.21, 1.6, -0.95], ["Al", 2.31, 0.02, 1.84], ["Al", 2.41, -1.54, -0.94], ["Al", -0.21, -3.05, 0.0], ["Al", -0.21, -1.52, -2.69], ["B", -0.24, -1.53, 2.7], ["Al", -0.19, 1.59, 2.7], ["Al", -2.56, 1.57, -0.92], ["B", -0.25, 1.59, -2.7], ["Al", -2.61, 0.03, 1.79], ["Al", -0.21, 3.16, 0.0]], "0, not settled": [["N", 0.53, -1.63, -1.0], ["N", 0.36, -0.24, 2.0], ["N", -2.07, -0.02, -0.04], ["N", 0.28, 1.63, -1.26], ["N", 2.74, -0.01, -0.04], ["Al", 2.16, 1.54, -0.95], ["Al", 2.26, -0.01, 1.77], ["Al", -0.16, 1.53, 2.59], ["Al", 2.41, -1.58, -0.97], ["Al", -0.17, 3.06, -0.03], ["Al", -0.19, -3.07, -0.05], ["B", -0.24, -1.58, 2.66], ["Al", -2.56, 1.52, -0.96], ["Al", -0.2, -1.55, -2.71], ["Al", -2.61, -0.01, 1.75], ["B", -0.26, 1.55, -2.75]], "-1": [["N", 0.33, -0.37, 1.98], ["N", 0.44, -1.71, -1.07], ["N", 0.25, 1.56, -1.39], ["N", -2.13, -0.12, -0.11], ["N", 2.68, -0.1, -0.11], ["Al", 2.1, 1.46, -1.01], ["Al", 2.21, -0.08, 1.72], ["Al", -0.21, 1.45, 2.43], ["Al", -0.22, 2.88, -0.05], ["Al", 2.3, -1.67, -1.03], ["B", -0.3, -1.67, 2.6], ["Al", -2.6, 1.42, -1.01], ["Al", -2.65, -0.09, 1.67], ["Al", -0.26, -3.14, -0.12], ["B", -0.31, 1.47, -2.83], ["Al", -0.26, -1.63, -2.77]], "-2, not settled": [["N", 0.33, -0.52, 2.03], ["N", 0.27, 1.52, -1.48], ["N", -2.15, -0.19, -0.13], ["N", 0.46, -1.81, -1.11], ["N", 2.69, -0.17, -0.12], ["Al", -0.18, 1.34, 2.37], ["Al", 2.1, 1.4, -1.05], ["Al", 2.18, -0.17, 1.71], ["Al", -0.2, 2.79, -0.08], ["Al", 2.29, -1.74, -1.04], ["Al", -2.58, 1.35, -1.04], ["Al", -2.62, -0.18, 1.66], ["B", -0.27, -1.77, 2.61], ["Al", -0.23, -3.18, -0.12], ["B", -0.28, 1.41, -2.88], ["Al", -0.24, -1.68, -2.77]]}}}, "notes": {"on all the methods": ["Charges from +3 to −3 were calculated, in a supercell of 96 atoms whose images lie 9.8 Å apart. There, at one mean-value k-point, away from Γ, VASP relaxed 174 defect structures with PBEsol, and then, with r²SCAN, the best at each charge that the defect held. A relaxation stops, often at its first step in the second functional, once it is predicted to gain under 4 meV more in the first or 8 meV in the second (16 after its first step), and that gain is counted. One that runs out of steps may have up to 50 meV left. The size correction (after Kumagai and Oba) uses a static permittivity of 8.9 to 9.6 by axis. Of the structures in PBEsol, 44 began from random distortions on the reported site, at charges of +3, +2, +1, 0, −1, −2 and −3. Where PBEsol left other forms near the best there, the lowest few were relaxed in r²SCAN too. That stage found no clearly lower state that is counted. Each of three sites of Al had its own search through the charges. The numbers here are for the site Al5, on which the defect costs least in r²SCAN, to within 0.05 eV, at a charge of 0. Of the five sites that Al has, only three were calculated.", "The levels on the other sites are only for information, and are from r²SCAN's energies in the first supercell, counted from HSE06's valence-band top. On Al4 it costs 0.01 eV more in mid-gap, and has (+3/+2) at 2.02 eV; (+2/+1) at 2.82 eV; (+1/0) at 3.45 eV; (0/−1) at 4.00 eV; (−1/−2) at 4.44 eV. On Al3 it costs 0.27 eV more in mid-gap, and has (+3/+2) at 1.48 eV; (+2/+1) at 2.28 eV; (+1/0) at 3.88 eV; (0/−1) at 4.43 eV; (−1/−2) at 4.96 eV.", "Only the nearest neighbours are listed, so longer bonds may be left out.", "An element's sites are numbered in the order in which the structure lists them.", "Every value leaves out spin–orbit coupling, which in r²SCAN hardly changes the host's gap. It is strong in the 5d shell of W, so any level or spin that involves that shell is less sure.", "The host was relaxed with its symmetry kept. On a coarser k-mesh that both codes took, VASP's gap with the supercell's PAW files differs from our DFT code's in HSE06 by −0.005 eV (−0.1%), and in DD-RSH-CAM by −0.019 eV (−0.3%).", "DD-RSH-CAM's share of exact exchange comes from the electronic permittivity in r²SCAN, and wasn't made self-consistent. Fitted to the screening in the random-phase approximation on r²SCAN's bands, its inverse range is 1.45 Å⁻¹.", "The search can still miss a lower structure. In 91 settled defects of a random sample, twelve further random starting structures at each charge that they held lowered the least energy at some Fermi level by over 0.1 eV in 11, in r²SCAN's first supercell. The median of those falls was 0.4 eV (17% of the gap), and the largest 1.9 eV. Counting unstable charges too, 27 of 424 states fell by over 0.1 eV. This record's values include no such further random structures.", "To scale any error here, 0.1 eV is 2% of this crystal's gap in HSE06. The tests and other runs of ours that the methods' notes cite mostly used earlier builds of the programs."], "on r²SCAN": ["Aligned by the mean electrostatic potential, HSE06's valence-band top lies 0.65 eV below r²SCAN's, and its conduction-band bottom 0.08 eV above r²SCAN's, whose gap is 4.35 eV with the supercell's settings. Unless it is said below, a deep level stays put while those edges move, so its depth changes by that edge's shift.", "With r²SCAN, VASP also relaxed the states that are stable or nearly so in a larger supercell, of 240 atoms whose images lie 14.4 Å apart, and corrected them likewise. That changed their energies by −0.12 eV at +3, −0.09 eV at +2, −0.04 eV at +1, −0.02 eV at 0, 0.00 eV at −1, 0.00 eV at −2 and +0.06 eV at −3. The results include those changes, while the structures and the relaxation that follows a capture are the first cell's. Any other charge takes the change of the nearest one that was repeated. Counting from the valence-band top, the first cell alone gave (+3/+2) at 2.22 eV; (+2/+1) at 2.65 eV; (+1/0) at 3.51 eV; (0/−1) at 3.87 eV; (−1/−2) at 4.68 eV.", "At a charge of +3, it has 4 N at 1.81 to 1.91 Å, where Al had 4 N at 1.85 to 1.93 Å. At a charge of +2, with one unpaired electron and 85% of the atoms' spin on one W, it has 4 N at 1.82 to 2.01 Å, where Al had 4 N at 1.85 to 1.93 Å. At a charge of +1, with two unpaired electrons and 87% of the atoms' spin on one W, it has 4 N at 1.94 to 2.05 Å, where Al had 4 N at 1.85 to 1.93 Å. At a charge of 0, with one unpaired electron and 87% of the atoms' spin on one W, it has 4 N at 1.99 to 2.08 Å, where Al had 4 N at 1.85 to 1.93 Å. At a charge of −1, with two unpaired electrons and 82% of the atoms' spin on one W, it has 4 N at 2.05 to 2.14 Å, where Al had 4 N at 1.85 to 1.93 Å, and lies 0.3 Å off the site.", "These energies put the crystal 135 meV per atom above its competing phases of other formulas, so it is taken as level with them, which narrows the chemical potentials' range or fixes them.", "At a charge of +1 the defect can capture a hole from the valence-band top, which frees 2.70 eV. Of that relaxation, 0.29 eV is the correction for the cell's size, mostly for the ions' polarisation beyond it. The motion and its forces are only those within the cell. By the forces that set off that motion, the phonons' mean energy is 77 meV, and so the Huang–Rhys factor is 14. That makes the band 0.68 eV wide at half its height in the cold, and 0.71 eV at 300 K. The two states' parabolas cross 0.63 eV up, which is the classical barrier to capture without light. Any error in HSE06's gap passes into these energies. Stiff modes rule the phonons' mean energy, so the Huang–Rhys factor is a lower bound. This isn't the light of a transition within W's own d or f shells, which wasn't calculated. In our tests of an earlier version of this method in GaN, emission peaks were 0.15 to 0.9 eV too low, or 4 to 26% of its gap.", "Where W has a partly filled d or f shell, its levels are less sure, since r²SCAN misplaces such a shell. The spin isn't settled, since in the first supercell, with three unpaired electrons the charge of 0 lies only about 0.06 eV higher than with one; and with one unpaired electron the charge of −2 lies only about 0.04 eV higher than with three.", "N₂ is taken as no richer than at 1000 K and 1 bar, and all else is at 0 K. With the Fermi level less than 1.64 eV above the valence-band top its energy is below zero, so it would form until it had pushed the Fermi level back. No growth is in equilibrium with so unstable a crystal. ", "The size correction reaches 1.8 eV in the first supercell, so the energy at a charge of +3 and −3 is less sure. By this method, the last electron at a charge of −2 is bound hardly more deeply, if at all, than one that traps itself in the perfect crystal, which gains perhaps 0.32 eV with its self-interaction avoided. So it may belong or pass to the host, and that charge may not be stable. Its structure at a charge of −2 isn't described here, and may differ by bonds that are broken or made. HSE06 often makes so wide a gap too narrow, by a few tenths of an eV or, in the widest, by over 2 eV, so levels may lie further from one edge or both than is given, and one just inside the true gap may be missed. The edges' error also passes into the formation energies of charged states, and of those with a shallow or localised carrier.", "The chemical potentials rest on energies at 0 K in r²SCAN, by our DFT code, of the elements, the host and any competing phases, each relaxed within its symmetry and searched for lower magnetic states in small cells. Those phases were picked from lists of known and predicted crystals by earlier calculations and learned potentials' estimates, so one may have been missed. Unmeasured cells that seem to be only the host with a little of the guest weren't counted."], "on HSE06": ["Our DFT code then relaxed the perfect cell and eleven of the defect's structures in HSE06, on the same lattice. The perfect cell's atoms moved by up to 0.01 Å, which gained 0.01 eV, and the defect's structures were given the same moves beforehand. The valence-band top and the gap of 5.04 eV are HSE06's by our DFT code for the crystal's own cell, whose atoms were relaxed likewise, but on a k-mesh and with its symmetry kept. That narrowed the gap by 0.04 eV.", "At each structure's end our DFT code searched for a lower electronic state, with the net spin free. The atoms were held in that search, so it can miss a state that is lower only once they have moved. For the states that count it found none more than 0.03 eV lower.", "With r²SCAN, VASP also relaxed the states that are stable or nearly so in a larger supercell, of 240 atoms whose images lie 14.4 Å apart, and corrected them likewise. That changed their energies by −0.12 eV at +3, −0.09 eV at +2, −0.04 eV at +1, −0.02 eV at 0, 0.00 eV at −1, 0.00 eV at −2 and +0.06 eV at −3. HSE06 wasn't run in that cell, and its energies at those charges are given the same changes. Any other charge takes the change of the nearest one that was repeated.", "As the Fermi level rises through the gap, the defect's charge goes from +3 to +2, then +1, then 0, then −1, then −2. (+3/+2) lies 2.12 eV above the valence-band top and 2.93 eV below the conduction-band bottom. (+2/+1) lies 2.64 eV above the valence-band top and 2.41 eV below the conduction-band bottom. (+1/0) lies 3.43 eV above the valence-band top and 1.62 eV below the conduction-band bottom. (0/−1) lies 3.78 eV above the valence-band top and 1.26 eV below the conduction-band bottom. (−1/−2) lies 4.54 eV above the valence-band top and 0.50 eV below the conduction-band bottom.", "Counting from the valence-band top, the study from r²SCAN's energies, in HSE06's gap of 5.08 eV on r²SCAN's structure, has (+3/+2) at 2.26 eV; (+2/+1) at 2.70 eV; (+1/0) at 3.53 eV; (0/−1) at 3.90 eV; (−1/−2) at 4.68 eV.", "At a charge of +3, it has 4 N at 1.81 to 1.90 Å, where Al had 4 N at 1.85 to 1.93 Å. At a charge of +2, with one unpaired electron and 69% of the atoms' spin on one W, it has 4 N at 1.81 to 1.99 Å, where Al had 4 N at 1.85 to 1.93 Å. At a charge of +1, with two unpaired electrons and 69% of the atoms' spin on one W, it has 4 N at 1.92 to 2.05 Å, where Al had 4 N at 1.85 to 1.93 Å. At a charge of 0, with one unpaired electron and 70% of the atoms' spin on one W, it has 4 N at 1.97 to 2.07 Å, where Al had 4 N at 1.85 to 1.93 Å. At a charge of −1, with two unpaired electrons and 63% of the atoms' spin on one W, it has 4 N at 2.03 to 2.12 Å, where Al had 4 N at 1.85 to 1.93 Å, and lies 0.3 Å off the site.", "The defect's own relaxation in HSE06 gained 0.03 eV at +3, 0.03 eV at +2, 0.03 eV at +1, 0.01 eV at 0, 0.02 eV at −1, 0.01 eV at −2 and 0.02 eV at −3.", "At a charge of +1 the defect can capture a hole from the valence-band top, which frees 2.64 eV. The atoms then move, by 3.2 amu^½ Å in mass-weighted distance, and give 1.09 eV to phonons, so the emission peaks at 1.55 eV. Of that relaxation, 0.30 eV is the correction for the cell's size, mostly for the ions' polarisation beyond it. The motion and its forces are only those within the cell. By the forces that set off that motion, the phonons' mean energy is 75 meV, and so the Huang–Rhys factor is 14. That makes the band 0.68 eV wide at half its height in the cold, and 0.71 eV at 300 K. The two states' parabolas cross 0.55 eV up, which is the classical barrier to capture without light. Any error in HSE06's gap passes into these energies. Stiff modes rule the phonons' mean energy, so the Huang–Rhys factor is a lower bound. This isn't the light of a transition within W's own d or f shells, which wasn't calculated. This hybrid's light, as it's calculated here, wasn't checked against measurement.", "Where W has a partly filled d or f shell, its levels are less sure, since its starting structures and spins come from semilocal functionals, and a hybrid too can misplace such a shell.", "In the study in r²SCAN, the last electron at a charge of −2 is bound hardly more deeply, if at all, than one that traps itself in the perfect crystal, which gains perhaps 0.32 eV with its self-interaction avoided. So it may belong or pass to the host, and that charge may not be stable. HSE06 often makes so wide a gap too narrow, by a few tenths of an eV or, in the widest, by over 2 eV, so levels may lie further from one edge or both than is given, and one just inside the true gap may be missed."], "on DD-RSH-CAM": ["Our DFT code then relaxed the perfect cell and eleven of the defect's structures in DD-RSH-CAM, on the same lattice. The perfect cell's atoms hardly moved. The valence-band top and the gap of 5.89 eV are DD-RSH-CAM's by our DFT code for the crystal's own cell, whose atoms were relaxed likewise, but on a k-mesh and with its symmetry kept. That hardly changed the gap. DD-RSH-CAM's share of exact exchange falls from 100% at short range to 23% at long range, which is the inverse of the crystal's electronic permittivity, and is half way between at 0.3 Å.", "At each structure's end our DFT code searched for a lower electronic state, with the net spin free. The atoms were held in that search, so it can miss a state that is lower only once they have moved. For the states that count it found none more than 0.03 eV lower.", "With r²SCAN, VASP also relaxed the states that are stable or nearly so in a larger supercell, of 240 atoms whose images lie 14.4 Å apart, and corrected them likewise. That changed their energies by −0.12 eV at +3, −0.09 eV at +2, −0.04 eV at +1, −0.02 eV at 0, 0.00 eV at −1, 0.00 eV at −2 and +0.06 eV at −3. DD-RSH-CAM wasn't run in that cell, and its energies at those charges are given the same changes. Any other charge takes the change of the nearest one that was repeated.", "As the Fermi level rises through the gap, the defect's charge goes from +3 to +2, then +1, then 0, then −1, then −2. (+3/+2) lies 2.63 eV above the valence-band top and 3.26 eV below the conduction-band bottom. (+2/+1) lies 3.19 eV above the valence-band top and 2.70 eV below the conduction-band bottom. (+1/0) lies 4.06 eV above the valence-band top and 1.83 eV below the conduction-band bottom. (0/−1) lies 4.36 eV above the valence-band top and 1.53 eV below the conduction-band bottom. (−1/−2) lies 5.02 eV above the valence-band top and 0.87 eV below the conduction-band bottom.", "Counting from the valence-band top, the study from r²SCAN's energies, in HSE06's gap of 5.1 eV, has (+3/+2) at 2.26 eV; (+2/+1) at 2.70 eV; (+1/0) at 3.53 eV; (0/−1) at 3.90 eV; (−1/−2) at 4.68 eV. That puts (+3/+2) 2.83 eV, (+2/+1) 2.39 eV, (+1/0) 1.56 eV, (0/−1) 1.19 eV and (−1/−2) 0.40 eV below HSE06's conduction-band bottom.", "At a charge of +3, it has 4 N at 1.80 to 1.90 Å, where Al had 4 N at 1.85 to 1.93 Å. At a charge of +2, with one unpaired electron and 71% of the atoms' spin on one W, it has 4 N at 1.80 to 1.98 Å, where Al had 4 N at 1.85 to 1.93 Å. At a charge of +1, with two unpaired electrons and 71% of the atoms' spin on one W, it has 4 N at 1.92 to 2.05 Å, where Al had 4 N at 1.85 to 1.93 Å. At a charge of 0, with one unpaired electron and 70% of the atoms' spin on one W, it has 4 N at 1.98 to 2.07 Å, where Al had 4 N at 1.85 to 1.93 Å. At a charge of −1, with two unpaired electrons and 65% of the atoms' spin on one W, it has 4 N at 2.03 to 2.12 Å, where Al had 4 N at 1.85 to 1.93 Å, and lies 0.3 Å off the site.", "The defect's own relaxation in DD-RSH-CAM gained 0.04 eV at +3, 0.05 eV at +2, 0.03 eV at +1, 0.01 eV at 0, 0.02 eV at −1, 0.02 eV at −2 and 0.02 eV at −3.", "At a charge of +1 the defect can capture a hole from the valence-band top, which frees 3.19 eV. The atoms then move, by 3.4 amu^½ Å in mass-weighted distance, and give 1.26 eV to phonons, so the emission peaks at 1.93 eV. Of that relaxation, 0.30 eV is the correction for the cell's size, mostly for the ions' polarisation beyond it. The motion and its forces are only those within the cell. By the forces that set off that motion, the phonons' mean energy is 72 meV, and so the Huang–Rhys factor is 17. That makes the band 0.71 eV wide at half its height in the cold, and 0.75 eV at 300 K. The two states' parabolas cross 0.74 eV up, which is the classical barrier to capture without light. Any error in DD-RSH-CAM's gap passes into these energies. Stiff modes rule the phonons' mean energy, so the Huang–Rhys factor is a lower bound. This isn't the light of a transition within W's own d or f shells, which wasn't calculated. This hybrid's light, as it's calculated here, wasn't checked against measurement.", "Where W has a partly filled d or f shell, its levels are less sure, since its starting structures and spins come from semilocal functionals, and a hybrid too can misplace such a shell.", "In the study in r²SCAN, the last electron at a charge of −2 is bound hardly more deeply, if at all, than one that traps itself in the perfect crystal, which gains perhaps 0.32 eV with its self-interaction avoided. So it may belong or pass to the host, and that charge may not be stable."]}, "run_times": ["HSE06 single point, with a search for lower states, in our DFT code, 2 runs (96 atoms): 156 to 533 s each on 8 vCPUs (AMD EPYC, Intel Xeon).", "HSE06 relaxation, with a search for lower states, in our DFT code, 12 runs (96 atoms): 151 to 3,133 s each on 8 vCPUs (AMD EPYC, Intel Xeon).", "HSE06 band edges of the host in our DFT code (16 atoms): 18 s on 16 vCPUs (AMD EPYC).", "HSE06 relaxation of the host's own cell in our DFT code (16 atoms): 50 s on 8 vCPUs (AMD EPYC).", "HSE06 band edges of the host in our DFT code (16 atoms): 128 s on 8 vCPUs (Intel Xeon).", "DD-RSH-CAM single point, with a search for lower states, in our DFT code, 2 runs (96 atoms): 243 to 1,073 s each on 8 vCPUs (AMD EPYC, Intel Xeon).", "DD-RSH-CAM relaxation, with a search for lower states, in our DFT code, 12 runs (96 atoms): 151 to 4,163 s each on 8 vCPUs (AMD EPYC, Intel Xeon).", "DD-RSH-CAM band edges of the host in our DFT code (16 atoms): 27 s on 16 vCPUs (AMD EPYC).", "DD-RSH-CAM relaxation of the host's own cell in our DFT code (16 atoms): 93 s on 8 vCPUs (AMD EPYC).", "DD-RSH-CAM band edges of the host in our DFT code (16 atoms): 83 s on 8 vCPUs (AMD EPYC).", "HSE06 single point of a reference in our DFT code, 2 runs (1 atoms): 12 to 24 s each on 8 vCPUs (AMD EPYC).", "r²SCAN single point, with a search for lower states, in our DFT code, 7 runs (96 atoms): 30 to 187 s each on 8 vCPUs (AMD EPYC, Intel Xeon).", "r²SCAN single point of a reference in our DFT code, 2 runs (1 atoms): 3 to 6 s each on 8 vCPUs (AMD EPYC).", "G₀W₀ of the host in our DFT code (16 atoms): 20 s on 16 vCPUs (AMD EPYC).", "G₀W₀ of a doped supercell in our DFT code (96 atoms): 62 s on 16 vCPUs (AMD EPYC)."]}